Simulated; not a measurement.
{"title": "Ga(CH₃)₃(g) + H* → Ga(CH₃)₂* + CH₄(g), at a surface N atom on H-covered GaN(000-1)", "sort": "exchange with a surface group", "process": "epitaxy on GaN from the vapour, or its doping, pretreatment or contamination", "equation": "Ga(CH₃)₃(g) + H* → Ga(CH₃)₂* + CH₄(g)", "surface": "H-covered GaN(000-1): the face that ends in N. Three top atoms in four bear H. The site is a surface N atom. In the equation, * marks a group on the surface.", "molecules": ["trimethylgallium"], "series": [{"series": "exchange with a surface group, as the face changes (reaction: Ga(CH₃)₃(g) + H* → Ga(CH₃)₂* + CH₄(g); crystal: GaN; cover of the other sites: H)", "what_changes": "the face", "here": "(000-1), at a surface N atom, with one top atom in four uncovered"}, {"series": "exchange with a surface group, as the reaction changes (crystal: GaN; face: (000-1); cover of the other sites: H; at a surface N atom, with one top atom in four uncovered)", "what_changes": "the reaction", "here": "Ga(CH₃)₃(g) + H* → Ga(CH₃)₂* + CH₄(g)"}, {"series": "exchange with a surface group, as the crystal changes (reaction: Ga(CH₃)₃(g) + H* → Ga(CH₃)₂* + CH₄(g); face: (000-1); cover of the other sites: H; at a surface N atom, with one top atom in four uncovered)", "what_changes": "the crystal", "here": "GaN"}], "method": {"slab": "The slab has 8 atomic layers, and was built at the bulk's r²SCAN+rVV10 lattice constants. Its lowest two layers are held, as is the underside's ending of H on three dangling bonds in four and NH₃ on the fourth. The top's reconstruction and cover were chosen, and weren't tested against others. For this record DFT relaxed all but the 45 held atoms of the slab's 126 (Ga₄₈N₅₁H₂₇), in a periodic cell of 11.01 by 11.01 Å at 120° (1.05 nm²) that is 27.5 Å high.", "dft": "Plane-wave PAW DFT in our DFT code, with a cutoff of 510 eV (around which the plane waves fade out), a 2×2 mesh of k-points shifted from Γ by 0.5 and 0.5 of a step, Gaussian smearing of 0.02 eV and a dipole correction. Each gas is one molecule in a box, at the same cutoff. Structures were converged on r²SCAN+rVV10's own forces, to 0.03 eV/Å unless a doubt says otherwise, by our optimiser, in which a learned potential only chooses the next point. Each energy is then a single point with a search for lower electronic states, magnetic ones included. The values in HSE06-D3(BJ), rev-vdW-DF2, RPBE and ωB97M-V are such single points on r²SCAN+rVV10's structures, and not those methods' own minima or saddles. RPBE has no dispersion term, so can put a state that dispersion binds, as it does a large adsorbed molecule, far too high.", "search": "Paths were searched with the potential PET-MAD (PET-MAD-S 1.6, learned from r²SCAN without spin), with D3(BJ) added. From 1 choice of reacting atoms it relaxed 111 poses with the bonds half made, tried to climb from 16 of them to saddles, and drove the bonds from 10 other starts, and found 24 paths, repeats included. 3 of the lowest paths were then tried in DFT. The record gives one that runs downhill from the gas if there is one, and otherwise the lowest, preferring those without side reactions. Each saddle has a negative curvature in DFT, and was followed down on both sides. A lower path, or another reaction altogether, may exist. Any barrier between the gas and the path's start wasn't searched for in DFT.", "zero_point_terms": "They are harmonic, from the vibrations of 18 atoms at and around the reacting bonds, with all the others held. Each is for r²SCAN+rVV10's own states, and needn't suit a method whose value is between others.", "warnings": "The optimiser's points go through the program's interface for dynamics, which can warn of a trajectory's energy whenever the search jumps to an unrelated structure. A real change of electronic state at a given structure shows against its single point, and is then listed as a doubt."}, "known_errors": ["This sort of step hasn't been checked against measurements. Where 17 of our saddles' energies from the gas were set against experiments, mostly for small molecules on silicon and metals, r²SCAN+rVV10 was off by 0.38 eV on average (70% of their mean size), and too low in 16. On the same structures the error was 0.30 eV (55%) in rev-vdW-DF2, 0.28 eV (51%) in RPBE.", "In 94 random steps of this kind, a second search with two to four times the tries found a path more than 0.1 eV lower, or one with no barrier, in 6, where barriers averaged 1.0 eV. Six slower ones hadn't ended, and neither search can find a mechanism that wasn't among its routes.", "On our structures, mostly of non-metals, VASP's single points repeated 133 of r²SCAN+rVV10's barriers to 0.008 eV on average (1% of their mean size), and 159 reaction energies to 0.012 eV (1%). A finer k-mesh moved such values by under 0.01 eV on average (under 1%), and by 0.17 eV at most.", "Energies are electronic ones, extrapolated to no smearing, with no zero-point, thermal or entropy terms and no spin–orbit coupling. They hold for this slab and coverage, and the slab's size wasn't varied for this case."], "reacting_bonds": {"site_and_mechanism": "the molecule's C atom bonds to the surface group's H atom, and the rest of the molecule stays on the surface", "bonds_to_form": ["C128–H125"], "bonds_to_break": ["Ga127–C128", "N5–H125"], "pairs_that_the_search_drew_together": ["Ga127–N5"]}, "outcome": "One saddle was found on the path.", "values": [{"quantity": "barrier", "definition": "The energy of the saddle less that of the path's start.", "eV": {"r²SCAN+rVV10": 1.46, "HSE06-D3(BJ)": 1.54, "rev-vdW-DF2": 1.34, "RPBE": 1.35, "ωB97M-V": 1.67}, "agreement": "The slab's 4 methods with dispersion span 0.33 eV, or 23% of r²SCAN+rVV10's value.", "zero_point_term_to_add_eV": {"r²SCAN+rVV10": -0.15}}, {"quantity": "saddle's energy from the gas", "definition": "The energy of the saddle less that of the reactants apart. It's negative where the saddle lies below the gas's level.", "eV": {"r²SCAN+rVV10": -0.32, "HSE06-D3(BJ)": -0.4, "rev-vdW-DF2": -0.18, "RPBE": 0.92, "ωB97M-V": -0.16}, "agreement": "The slab's 4 methods with dispersion agree on the sign, and span 0.24 eV, or 75% of r²SCAN+rVV10's value. RPBE, without dispersion, has the opposite sign to r²SCAN+rVV10.", "zero_point_term_to_add_eV": {"r²SCAN+rVV10": -0.07}}, {"quantity": "reverse barrier", "definition": "The energy of the saddle less that of the path's end.", "eV": {"r²SCAN+rVV10": 0.86, "HSE06-D3(BJ)": 0.89, "rev-vdW-DF2": 0.87, "RPBE": 1.06, "ωB97M-V": 1.02}, "agreement": "The slab's 4 methods with dispersion span 0.16 eV, or 19% of r²SCAN+rVV10's value.", "zero_point_term_to_add_eV": {"r²SCAN+rVV10": -0.11}}, {"quantity": "adsorption energy", "definition": "The energy of the path's start less that of the reactants apart. It's negative where the gas binds, before it reacts. Only places near the reacting sites were searched.", "eV": {"r²SCAN+rVV10": -1.78, "HSE06-D3(BJ)": -1.94, "rev-vdW-DF2": -1.52, "RPBE": -0.43, "ωB97M-V": -1.83}, "agreement": "The slab's 4 methods with dispersion agree on the sign, and span 0.42 eV, or 24% of r²SCAN+rVV10's value. RPBE, without dispersion, has the same sign as r²SCAN+rVV10.", "zero_point_term_to_add_eV": {"r²SCAN+rVV10": 0.08}}, {"quantity": "reaction energy", "definition": "The energy of the products apart less that of the reactants apart. It's negative where the step releases energy. The surface after was relaxed from this path's end, and may not be in its lowest form.", "eV": {"r²SCAN+rVV10": -1.01, "HSE06-D3(BJ)": -1.09, "rev-vdW-DF2": -0.9, "RPBE": -0.26, "ωB97M-V": -0.98}, "agreement": "The slab's 4 methods with dispersion agree on the sign, and span 0.19 eV, or 19% of r²SCAN+rVV10's value. RPBE, without dispersion, has the same sign as r²SCAN+rVV10.", "zero_point_term_to_add_eV": {"r²SCAN+rVV10": 0.0}}, {"quantity": "reaction energy before anything leaves", "definition": "The energy of the path's end less that of the reactants apart.", "eV": {"r²SCAN+rVV10": -1.18, "HSE06-D3(BJ)": -1.29, "rev-vdW-DF2": -1.05, "RPBE": -0.14, "ωB97M-V": -1.18}, "agreement": "The slab's 4 methods with dispersion agree on the sign, and span 0.24 eV, or 20% of r²SCAN+rVV10's value. RPBE, without dispersion, has the same sign as r²SCAN+rVV10.", "zero_point_term_to_add_eV": {"r²SCAN+rVV10": 0.04}}, {"quantity": "desorption energy of what leaves", "definition": "The energy of the products apart less that of the path's end. It includes the surface's relaxation afterwards, and no barrier to it was searched for.", "eV": {"r²SCAN+rVV10": 0.17, "HSE06-D3(BJ)": 0.2, "rev-vdW-DF2": 0.14, "RPBE": -0.12, "ωB97M-V": 0.19}, "agreement": "The slab's 4 methods with dispersion agree on the sign, and span 0.06 eV, or 35% of r²SCAN+rVV10's value. RPBE, without dispersion, has the opposite sign to r²SCAN+rVV10.", "zero_point_term_to_add_eV": {"r²SCAN+rVV10": -0.04}}], "rate_constants": {"about": "log₁₀ of rates in s⁻¹ over one saddle at one site, by harmonic transition-state theory. Each takes its method's energies, and r²SCAN+rVV10's quantum vibrations of the atoms that the zero-point terms cover, with those under 50 cm⁻¹ raised to that. The spread is that of the methods with dispersion. It isn't the whole error, since tunnelling, other paths, anharmonic motion and the other atoms' entropy are left out. None is given where a barrier is too low for the theory, or from a molecule that the method binds by under 3kT. They haven't been checked against measurements, and aren't rates of growth or etching.", "tables": [{"of": "From the gas over the saddle. It's for a free site and an ideal gas at 1 Torr, and holds while adsorbed molecules mostly desorb again. None is given where they would mostly fill the site.", "rates": [{"celsius": 700, "log10_per_second": {"r²SCAN+rVV10": 1.6, "HSE06-D3(BJ)": 2.0, "rev-vdW-DF2": 0.9, "RPBE": -4.8, "ωB97M-V": 0.8}, "spread_in_decades": 1.2}, {"celsius": 900, "log10_per_second": {"r²SCAN+rVV10": 1.4, "HSE06-D3(BJ)": 1.7, "rev-vdW-DF2": 0.8, "RPBE": -3.9, "ωB97M-V": 0.7}, "spread_in_decades": 1.0}, {"celsius": 1100, "log10_per_second": {"r²SCAN+rVV10": 1.3, "HSE06-D3(BJ)": 1.6, "rev-vdW-DF2": 0.8, "RPBE": -3.3, "ωB97M-V": 0.7}, "spread_in_decades": 0.9}]}, {"of": "From the path's start over the saddle. The molecule can desorb instead, so this doesn't rank gases by how readily they react.", "rates": [{"celsius": 700, "log10_per_second": {"r²SCAN+rVV10": 6.9, "HSE06-D3(BJ)": 6.5, "rev-vdW-DF2": 7.5, "RPBE": 7.5, "ωB97M-V": 5.8}, "spread_in_decades": 1.7}, {"celsius": 900, "log10_per_second": {"r²SCAN+rVV10": 8.1, "HSE06-D3(BJ)": 7.8, "rev-vdW-DF2": 8.6, "RPBE": 8.6, "ωB97M-V": 7.2}, "spread_in_decades": 1.4}, {"celsius": 1100, "log10_per_second": {"r²SCAN+rVV10": 9.0, "HSE06-D3(BJ)": 8.7, "rev-vdW-DF2": 9.4, "RPBE": null, "ωB97M-V": 8.2}, "spread_in_decades": 1.2}]}]}, "states": {"about": "All of these are r²SCAN+rVV10's, unless a key names another method. An atom's number is its place in the cell, and a bonded neighbour is any atom within about 1.3 times the sum of the covalent radii, which at a saddle can be a mere contact. Energies count from the surface before the step, with any arriving gas far away. An imaginary wavenumber is from DFT's curvature along a direction that the optimiser's model gave, so its size is a lower limit. Stiff vibrations are the harmonic ones above 1300 cm⁻¹, of the atoms around the reacting bonds alone. A slab's gap and edges are those of the whole thin slab at its k-points, surface states and underside included, so they aren't the material's own. Those points omit Γ, so they can overstate even the slab's gap, and serve only to compare states. Where a molecule has no bound empty level, its LUMO is a state of its box. The dipole is the whole cell's, and is positive where its positive end is on top.", "in_order": [{"state": "the surface before the step", "is": "a minimum", "lengths_Å": {"N5–H125": 1.02}, "stiff_vibrations_per_cm": [3454], "bonded_neighbours_Å": {"N5": "H125 1.02, Ga18 1.94, Ga15 1.96, Ga19 1.96", "H125": "N5 1.02"}, "bader_charges_e": {"N5": -1.47, "H125": 0.35}, "gap_eV": {"r²SCAN+rVV10": 3.11, "HSE06-D3(BJ)": 3.84}, "band_edges_from_the_vacuum_eV": {"r²SCAN+rVV10": {"highest_filled": -4.45, "lowest_empty": -1.34}, "HSE06-D3(BJ)": {"highest_filled": -4.94, "lowest_empty": -1.1}}, "dipole_e_Å": 0.14}, {"state": "the arriving gas", "is": "a molecule of GaC₃H₉", "lengths_Å": {"Ga127–C128": 1.96}, "bonded_neighbours_Å": {"Ga127": "C132 1.96, C128 1.96, C136 1.96", "C128": "H130 1.09, H131 1.09, H129 1.09, Ga127 1.96"}, "bader_charges_e": {"Ga127": 1.31, "C128": -0.41}, "homo_lumo_gap_eV": {"r²SCAN+rVV10": 5.45, "HSE06-D3(BJ)": 6.18}}, {"state": "the path's start", "is": "a minimum", "energy_eV": -1.78, "lengths_Å": {"C128–H125": 2.3, "Ga127–C128": 2.01, "N5–H125": 1.02, "Ga127–N5": 3.87}, "bonded_neighbours_Å": {"N5": "H125 1.02, Ga18 1.93, Ga19 1.94, Ga15 1.95", "H125": "N5 1.02", "Ga127": "C128 2.01, C132 2.01, C136 2.01, N10 2.06", "C128": "H131 1.09, H129 1.10, H130 1.10, Ga127 2.01"}, "bader_charges_e": {"N5": -1.5, "H125": 0.39, "Ga127": 1.39, "C128": -0.39, "sum over the atoms from the gas": -0.16}, "gap_eV": {"r²SCAN+rVV10": 3.15, "HSE06-D3(BJ)": 4.02}, "dipole_e_Å": -0.49, "other_bonds_since_the_reactants": "N10–Ga127 formed"}, {"state": "the saddle", "is": "a saddle", "energy_eV": -0.32, "lengths_Å": {"C128–H125": 1.3, "Ga127–C128": 2.39, "N5–H125": 1.48, "Ga127–N5": 3.51}, "angles_deg": {"Ga127–C128–H125": 76, "N5–H125–C128": 161}, "imaginary_wavenumber_per_cm": 1094, "bonded_neighbours_Å": {"N5": "Ga19 1.89, Ga18 1.89, Ga15 1.92", "H125": "C128 1.30", "Ga127": "N10 1.94, C132 1.98, C136 1.98, C128 2.39", "C128": "H129 1.09, H130 1.09, H131 1.10, H125 1.30, Ga127 2.39"}, "bader_charges_e": {"N5": -1.6, "H125": 0.34, "Ga127": 1.43, "C128": -0.39}, "gap_eV": {"r²SCAN+rVV10": 3.04, "HSE06-D3(BJ)": 3.83}, "dipole_e_Å": -0.08, "other_bonds_since_the_reactants": "N10–Ga127 formed"}, {"state": "the path's end", "is": "a minimum", "energy_eV": -1.18, "lengths_Å": {"C128–H125": 1.09, "Ga127–C128": 3.73, "N5–H125": 2.77, "Ga127–N5": 2.09}, "bonded_neighbours_Å": {"N5": "Ga18 1.93, Ga19 1.94, Ga15 1.98, Ga127 2.09", "H125": "C128 1.09", "Ga127": "C136 1.99, C132 1.99, N5 2.09, N10 2.14", "C128": "H131 1.09, H129 1.09, H125 1.09, H130 1.09"}, "bader_charges_e": {"N5": -1.65, "H125": 0.02, "Ga127": 1.45, "C128": 0.0}, "gap_eV": {"r²SCAN+rVV10": 3.03, "HSE06-D3(BJ)": 3.85}, "dipole_e_Å": -0.16, "other_bonds_since_the_reactants": "N10–Ga127 formed"}, {"state": "the surface after the step", "is": "a minimum", "lengths_Å": {"Ga127–N5": 2.09}, "bonded_neighbours_Å": {"N5": "Ga18 1.93, Ga19 1.93, Ga15 1.98, Ga127 2.09", "Ga127": "C136 1.99, C132 1.99, N5 2.09, N10 2.14"}, "bader_charges_e": {"N5": -1.65, "Ga127": 1.45}, "gap_eV": {"r²SCAN+rVV10": 3.05, "HSE06-D3(BJ)": 3.86}, "band_edges_from_the_vacuum_eV": {"r²SCAN+rVV10": {"highest_filled": -4.81, "lowest_empty": -1.76}, "HSE06-D3(BJ)": {"highest_filled": -5.33, "lowest_empty": -1.47}}, "dipole_e_Å": -0.14, "other_bonds_since_the_reactants": "N10–Ga127 formed"}, {"state": "the leaving gas", "is": "a molecule of CH₄", "lengths_Å": {"C128–H125": 1.09}, "bonded_neighbours_Å": {"H125": "C128 1.09", "C128": "H129 1.09, H130 1.09, H131 1.09, H125 1.09"}, "bader_charges_e": {"H125": -0.01, "C128": 0.02}, "homo_lumo_gap_eV": {"r²SCAN+rVV10": 9.74, "HSE06-D3(BJ)": 10.18}}]}, "structures": {"about": "Positions in Å of the reacting groups and the atoms that hold them, with the vacuum along +z. The slab is periodic in its plane, so two bonded atoms may be printed a cell apart. The minima and saddles are r²SCAN+rVV10's.", "the path's start": "N5 1.83 3.17 16.61; N10 1.83 6.35 16.75; Ga15 0.95 1.52 16.05; Ga18 3.67 3.17 16.01; Ga19 0.94 4.80 16.05; H125 1.85 3.17 17.63; Ga127 1.84 6.35 18.81; C128 1.77 4.47 19.52; H129 0.88 3.89 19.24; H130 2.66 3.87 19.30; H131 1.73 4.57 20.61; C132 0.24 7.34 19.53; H133 0.35 7.31 20.61; H134 0.18 8.40 19.26; H135 -0.72 6.87 19.30; C136 3.50 7.23 19.52; H137 3.57 8.30 19.31; H138 3.43 7.14 20.61; H139 4.44 6.75 19.24", "the saddle": "N5 1.84 3.22 16.68; N10 1.83 6.32 16.72; Ga15 0.99 1.59 16.13; Ga18 3.61 3.17 16.03; Ga19 0.94 4.73 15.99; H125 1.86 3.77 18.05; Ga127 1.84 6.12 18.66; C128 1.86 3.84 19.35; H129 0.96 3.23 19.51; H130 2.74 3.20 19.49; H131 1.88 4.54 20.19; C132 0.17 6.67 19.58; H133 0.22 6.36 20.63; H134 0.08 7.76 19.58; H135 -0.75 6.25 19.16; C136 3.51 6.70 19.57; H137 3.59 7.79 19.56; H138 3.45 6.40 20.62; H139 4.44 6.29 19.17", "the path's end": "N5 1.84 3.32 16.77; N10 1.84 6.21 16.76; Ga15 1.00 1.63 16.19; Ga18 3.62 3.19 16.04; Ga19 0.90 4.75 15.87; H125 2.21 1.79 19.05; Ga127 1.90 4.74 18.30; C128 2.19 1.47 20.09; H129 1.29 0.89 20.26; H130 3.06 0.85 20.30; H131 2.19 2.34 20.76; C132 0.26 4.71 19.44; H133 -0.39 3.85 19.26; H134 0.58 4.65 20.48; H135 -0.34 5.62 19.35; C136 3.52 4.85 19.46; H137 3.17 4.90 20.49; H138 4.17 3.98 19.39; H139 4.12 5.75 19.28"}, "run_times": ["relaxations with the learned potential PET-MAD and D3(BJ) (126 atoms): 21 s on 8 vCPUs (Intel Xeon).", "search for the step's paths with the learned potential PET-MAD and D3(BJ) (139 atoms): 2,604 s on 16 vCPUs (AMD EPYC).", "r²SCAN+rVV10 relaxation in our DFT code, with the learned potential PET-MAD choosing the steps, 3 runs (126 to 139 atoms): 48 to 228 s each on 16 vCPUs (AMD EPYC, Intel Xeon).", "r²SCAN+rVV10 single point in our DFT code, with a search for lower electronic states, 6 runs (126 to 139 atoms): 154 to 366 s each on 16 vCPUs (AMD EPYC, AMD EPYC 9755, Intel Xeon).", "r²SCAN+rVV10 relaxation of a molecule in our DFT code, with the learned potential PET-MAD choosing the steps, 2 runs (5 to 13 atoms): 19 to 34 s each on 8 vCPUs (AMD EPYC, AMD EPYC 9755).", "r²SCAN+rVV10 single point of a molecule in our DFT code, with a search for lower electronic states, 2 runs (5 to 13 atoms): 30 to 42 s each on 8 vCPUs (AMD EPYC, AMD EPYC 9755).", "r²SCAN+rVV10 search for saddles and their ends in our DFT code, with the learned potential PET-MAD choosing the steps (139 atoms): 1,722 s on 16 vCPUs (Intel Xeon).", "rev-vdW-DF2 single point of a molecule in our DFT code, with a search for lower electronic states, 2 runs (5 to 13 atoms): 15 to 26 s each on 8 vCPUs (AMD EPYC, AMD EPYC 9755).", "RPBE single point of a molecule in our DFT code, with a search for lower electronic states, 2 runs (5 to 13 atoms): 8 to 14 s each on 8 vCPUs (AMD EPYC, AMD EPYC 9755).", "HSE06-D3(BJ) single point of a molecule in our DFT code, with a search for lower electronic states, 2 runs (5 to 13 atoms): 23 to 25 s each on 8 vCPUs (AMD EPYC, AMD EPYC 9755).", "ωB97M-V single point of a molecule in our DFT code, with a search for lower electronic states, 2 runs (5 to 13 atoms): 55 to 91 s each on 8 vCPUs (AMD EPYC, AMD EPYC 9755).", "rev-vdW-DF2 single point in our DFT code, with a search for lower electronic states (126 atoms): 146 s on 16 vCPUs (AMD EPYC).", "RPBE single point in our DFT code, with a search for lower electronic states (126 atoms): 114 s on 16 vCPUs (AMD EPYC 9755).", "HSE06-D3(BJ) single point in our DFT code, with a search for lower electronic states (126 atoms): 1,635 s on 16 vCPUs (AMD EPYC 9755).", "ωB97M-V single point in our DFT code, with a search for lower electronic states (126 atoms): 2,800 s on 16 vCPUs (Intel Xeon).", "rev-vdW-DF2 single points on 4 structures in our DFT code, with a search for lower electronic states (139 atoms): 462 s on 16 vCPUs (AMD EPYC).", "RPBE single points on 4 structures in our DFT code, with a search for lower electronic states (139 atoms): 533 s on 16 vCPUs (Intel Xeon Platinum 8488C).", "HSE06-D3(BJ) single points on 4 structures in our DFT code, with a search for lower electronic states (139 atoms): 6,709 s on 16 vCPUs (AMD EPYC 9755).", "ωB97M-V single points on 4 structures in our DFT code, with a search for lower electronic states (139 atoms): 16,110 s on 16 vCPUs (Intel Xeon).", "r²SCAN+rVV10 force constants by finite differences in our DFT code, 5 runs (126 to 139 atoms): 944 to 3,156 s each on 16 vCPUs (AMD EPYC, AMD EPYC 9755, Intel Xeon).", "r²SCAN+rVV10 force constants by finite differences in our DFT code, 2 runs (5 to 13 atoms): 147 to 217 s each on 8 vCPUs (AMD EPYC, AMD EPYC 9755)."]}